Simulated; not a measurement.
{"formula": "Bi3IrO7", "space_group": "Cmcm", "property": "surface energy and work function", "of": {"face": "(0 0 1)", "terminations": ["Bi2O3, with 2 O at 1.64 Å beneath it as cut", "2 O, with BiIr at 0.23 Å beneath it as cut"]}, "method": {"name": "r²SCAN on a slab", "program": "dft", "known_error": "In our r²SCAN tests on four faces of Fe and Ni, work functions were 0.25 to 1.0 eV too low, and Fe's mean surface energy matched measurement; other magnets' are untested."}, "notes": ["The slab was started in the crystal's magnetic order, and no other was tried at the face.", "The surface stress is rough: in our test on one face of a metal, it went from 0.8 to 1.9 N/m with the mesh and the thickness.", "The cut breaks 14.6 Bi–O (2.30 to 2.46 Å) and 2.4 Ir–O (1.98 Å) bonds per nm², for the two new faces together.", "The slab's two sides differ, so its energy and stress are their means, and any pair of numbers is in the order of the terminations.", "The slab is bare and stoichiometric. A learned potential (PET-OMat) chose its cut and starting positions, from which r²SCAN relaxed it, with its middle held. A reconstruction may have been missed, and no other thickness was tried.", "The values leave out spin–orbit coupling.", "The remaining notes are on the crystal's structure and ground state.", "Without a U, r²SCAN can turn an insulating oxide or halide with moments into a metal.", "r²SCAN can give a metal moments that are too large, or that the real one lacks, and can choose the wrong order."], "caution": "The crystal's structure or ground state is in some doubt; see the notes after the results.", "values": {"mean_surface_energy_J_per_m2": 0.68, "work_function_eV": [4.27, 5.0], "mean_tensile_surface_stress_averaged_over_directions_N_per_m": 1.1, "outer_atoms_move_out_from_slab_middle_A": [{"Bi": -0.07, "O": {"least": -0.29, "greatest": -0.01}}, {"O": -0.25}]}, "structure": {"cell": {"a": 7.701, "b": 10.678, "c": 7.5}, "sites": [["Bi", "4a", 0, 0, 0], ["Bi", "8g", 0.2352, 0.2634, 0.25], ["Ir", "4b", 0, 0.5, 0], ["O", "4c", 0, 0.137, 0.25], ["O", "4c", 0, 0.4407, 0.25], ["O", "4c", 0, 0.8629, 0.25], ["O", "16h", 0.1918, 0.3781, 0.5308]], "relaxed_in": "r²SCAN", "starting_structure": "a calculated one from the Alexandria database", "slab": {"atoms": 44, "thickness_A": 15.0, "surface_cell": {"a": 6.58, "b": 6.58, "gamma": 108.4}}}, "ground_state": {"method": "r²SCAN", "program": "dft", "energy_above_hull_meV_per_atom": 32, "magnetic_order": "ferromagnetic", "kind_of_order_is_decided_in_this_method": false}, "notes_on_the_results": {"notes": ["The remaining notes are on the crystal's structure and ground state.", "The crystal lies 32 meV per atom above another structure of this formula, one built by analogy with a form of Bi₃SbO₇, in space group P-1.", "The magnetic order is undecided, since the lowest states are too close to rank with confidence.", "Spin–orbit coupling takes the ground state's largest spin moment from 0.29 to 0.20 μB."]}, "run_times": {"this_property": ["The learned potential PET-OMat, first guess at the structure, which DFT may not use (22 atoms): 9 s on 4 vCPUs (AMD EPYC).", "The learned potential PET-OMat, screening and relaxations of candidate slabs, 4 runs: from 3.5 min (at most 148 atoms, 1 face) to 9.0 min (at most 96 atoms, 13 faces) on 16 vCPUs, summing to 26 min.", "r²SCAN relaxation in a fixed cell (88 atoms, 15 k-points, spin-polarised, cell with vacuum, 7 steps): 3.9 min on 16 vCPUs (AMD EPYC).", "r²SCAN single point (88 atoms, 40 k-points, spin-polarised, cell with vacuum): 10 s on one H100 GPU.", "r²SCAN single point, 3 runs (22 atoms, spin-polarised): from 51 s (9×9×9 k-mesh) to 2.0 min (880 k-points) on 16 vCPUs (AMD EPYC), summing to 4.5 min.", "r²SCAN relaxation in a fixed cell, 3 runs (spin-polarised, cell with vacuum): from 1.7 min (44 atoms, 36 k-points, 7 steps) to 6.6 min (44 atoms, 30 k-points, 6 steps) on 16 vCPUs, summing to 13 min.", "r²SCAN single point, 4 runs (spin-polarised): from 2.3 min (44 atoms, 81 k-points, cell with vacuum) to 4.6 min (44 atoms, 440 k-points) on 16 vCPUs, summing to 14 min.", "Together these used 16 vCPU-hours and 10 s of an H100.", "These runs were for 4 cuts of its faces together."]}}